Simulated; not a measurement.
{"material": "amorphous Ta₆₂Ge₁₇Ti₁₃Hf₈ oxide", "family": "optical oxide films and glasses", "design": {"base": "Ta", "second": "Ti", "second_percent": 13, "third": "Ge", "third_percent": 17, "fourth": "Hf", "fourth_percent": 8}, "nominal_atomic_percent": {"Ge": 5.14, "Hf": 2.42, "O": 69.79, "Ta": 18.73, "Ti": 3.93}, "method": "One cell of this glass, which learned potentials quenched from the melt and DFT then relaxed. One cell's values scatter about the glass's. Springs kept the hot anions from pairing. So fast a quench leaves more disorder than a real glass has, and the composition may really crystallise or unmix. VASP then calculated the cells in r²SCAN+rVV10 at one k-point, without spin. A cell counts as relaxed if no force is over 0.15 eV/Å. A learned potential proposes how the ions follow a strain or a field, and directions in which it slides are pinned. That can leave one cell's modulus a fifth too high. The moduli are Voigt's averages, an upper bound. Neighbours are counted within 1.32 times the cation's usual distance to its three nearest anions, and their means are over the cations. The mean bond length averages each kind of bond's median. The formation energy is from the elements' crystals and molecules, whose runs had their own cutoff and k-meshes, with no correction. The electrons' responses are plain r²SCAN's. The spectrum is of independent electrons on a finer mesh, with the empty bands raised by HSE06's shift. Tauc's line is fitted where α is 30,000 to 200,000 per cm, and no gap is given where it ends well below the cells' lowest transitions. The index is at 633 nm, from ε∞ in a finite field, with that spectrum's dispersion.", "check_against_measurements": {"summary": "Against measurements on dense films and bulk glasses of oxides and oxynitrides, this method's mean error, and its root-mean-square error in a change, were: density 1% low and 5% (45 cases); Young's modulus 18% low and 21% (29 cases); index 1% high and 3% (34 cases); dielectric constant κ 3% low and 37% (76 cases); Tauc gap 13% low and 23% (31 cases, and 1 with no value). Over amorphous materials of all sorts, they were 1% high and 2% for 50 bond lengths, and 1% high and 13% for 53 coordination numbers. No formation energy or thermal conductivity was compared.", "properties": {"density": {"bar": "met", "least_change_taken_as_resolved": "12%"}, "Young's modulus": {"bar": "missed, with an error in a change of 21% (23% among films), against a bar of 11% and 64% for predicting no change", "least_change_taken_as_resolved": "26%"}, "refractive index": {"bar": "missed, with an error in a change of 4.1% among films, against a bar of 3.5% and 19% for predicting no change", "least_change_taken_as_resolved": "7%"}, "dielectric constant κ": {"bar": "missed, with an error in a change of 37% (45% among films), against a bar of 15% and 90% for predicting no change", "least_change_taken_as_resolved": "57%"}, "Tauc gap": {"bar": "missed, with an error in a change of 23%, against a bar of 9% and 39% for predicting no change", "least_change_taken_as_resolved": "26%"}, "mean bond length": {"bar": "missed, with an error in a change of 2.7% among films, against a bar of 2% and 22% for predicting no change", "least_change_taken_as_resolved": "4%"}, "mean coordination number": {"bar": "missed, with an error in a change of 13% (15% among films), against a bar of 10% and 69% for predicting no change", "least_change_taken_as_resolved": "17%"}}}, "atoms_in_the_cell": {"Ge": 5, "Hf": 2, "O": 67, "Ta": 18, "Ti": 4}, "density_g_per_cm3": 6.296, "youngs_modulus_gpa": 75.156, "mean_coordination": 5.103, "mean_bond_length_angstrom": 1.918, "formation_energy_ev_per_atom": -2.879, "bulk_modulus_gpa": 57.244, "shear_modulus_gpa": 29.331, "failures": [], "structure_from_the_learned_potential": {"cubic_cell_side_angstrom": 11.142, "positions_angstrom": {"Ge": [[6.563, 10.52, 10.001], [3.153, 10.091, 5.477], [0.46, 5.521, 9.168], [11.038, 6.962, 2.474], [2.224, 8.272, 1.319]], "Hf": [[0.506, 10.83, 10.853], [5.268, 7.814, 10.52]], "O": [[8.618, 9.446, 4.338], [11.033, 9.989, 5.75], [8.356, 3.745, 3.167], [3.202, 8.439, 2.716], [2.088, 0.869, 11.079], [9.813, 7.677, 6.359], [9.854, 7.332, 1.291], [10.527, 1.585, 0.603], [4.605, 4.737, 8.774], [4.682, 6.668, 6.491], [1.282, 8.074, 7.441], [8.252, 1.33, 2.104], [10.984, 2.947, 3.062], [1.673, 9.793, 9.534], [0.752, 7.017, 10.068], [1.968, 5.693, 8.26], [7.188, 0.599, 4.633], [4.004, 2.313, 1.689], [2.154, 8.753, 5.097], [10.097, 1.358, 6.572], [6.719, 3.4, 5.353], [6.634, 7.261, 8.578], [6.534, 10.298, 2.475], [10.131, 9.399, 10.277], [3.219, 8.021, 11.004], [9.13, 2.678, 9.017], [7.058, 9.025, 10.909], [8.94, 10.27, 7.432], [5.466, 9.503, 9.054], [10.111, 0.521, 3.799], [1.125, 2.593, 5.266], [9.229, 3.88, 0.433], [5.461, 7.874, 1.467], [4.221, 10.613, 4.199], [4.903, 5.24, 3.074], [7.441, 6.08, 1.629], [1.058, 9.543, 1.117], [0.879, 6.025, 5.353], [3.912, 2.747, 4.09], [7.544, 4.647, 9.271], [0.511, 3.975, 9.948], [2.143, 0.421, 5.666], [10.568, 5.423, 3.109], [3.529, 4.678, 0.754], [8.478, 6.747, 10.371], [5.569, 8.118, 3.97], [6.37, 3.645, 0.316], [6.922, 8.684, 6.382], [11.063, 8.078, 3.786], [7.828, 5.461, 6.649], [2.097, 4.456, 3.338], [5.769, 5.949, 10.757], [4.161, 9.599, 6.795], [9.902, 4.188, 5.37], [10.806, 0.893, 9.28], [10.092, 5.726, 8.349], [4.579, 1.395, 6.38], [8.998, 9.844, 1.572], [7.376, 1.444, 7.388], [4.062, 2.471, 10.108], [8.058, 0.147, 9.68], [7.502, 6.211, 4.151], [1.399, 6.761, 1.634], [5.614, 0.552, 10.778], [4.034, 10.503, 1.295], [3.931, 7.488, 8.75], [3.256, 3.969, 6.518]], "Ta": [[4.796, 9.515, 2.753], [0.035, 0.629, 5.285], [9.497, 2.698, 2.01], [7.663, 5.074, 0.09], [3.071, 2.364, 5.61], [8.189, 6.064, 8.346], [3.888, 1.057, 0.359], [0.438, 4.392, 4.361], [2.053, 8.053, 9.124], [0.504, 7.923, 5.616], [9.116, 0.845, 8.236], [6.079, 6.666, 2.923], [4.737, 4.127, 10.593], [8.246, 10.786, 3.051], [8.967, 8.53, 0.188], [6.401, 1.645, 5.878], [8.138, 4.607, 4.878], [5.393, 8.224, 7.316]], "Ti": [[8.724, 9.084, 6.085], [3.619, 4.0, 2.536], [10.435, 2.63, 10.178], [3.638, 5.491, 7.523]]}}, "structure_relaxed_by_dft": {"cubic_cell_side_angstrom": 11.139, "positions_angstrom": {"Ge": [[6.573, 10.525, 10.021], [3.178, 10.093, 5.452], [0.455, 5.544, 9.166], [11.051, 6.947, 2.466], [2.218, 8.293, 1.322]], "Hf": [[0.458, 10.845, 10.874], [5.26, 7.819, 10.513]], "O": [[8.607, 9.401, 4.299], [11.033, 9.973, 5.729], [8.341, 3.79, 3.141], [3.185, 8.472, 2.728], [2.06, 0.876, 11.068], [9.829, 7.678, 6.334], [9.84, 7.326, 1.309], [10.505, 1.571, 0.6], [4.608, 4.757, 8.779], [4.689, 6.678, 6.491], [1.289, 8.081, 7.436], [8.23, 1.352, 2.117], [10.943, 2.899, 3.109], [1.647, 9.818, 9.542], [0.75, 7.038, 10.075], [1.966, 5.706, 8.259], [7.188, 0.549, 4.624], [3.962, 2.289, 1.706], [2.192, 8.734, 5.099], [10.109, 1.335, 6.568], [6.743, 3.358, 5.368], [6.611, 7.254, 8.612], [6.546, 10.295, 2.42], [10.142, 9.384, 10.249], [3.207, 8.042, 10.993], [9.122, 2.681, 8.99], [7.058, 9.012, 10.913], [8.988, 10.24, 7.441], [5.47, 9.509, 9.062], [10.073, 0.485, 3.804], [1.131, 2.597, 5.274], [9.221, 3.891, 0.421], [5.437, 7.875, 1.466], [4.248, 10.626, 4.175], [4.904, 5.244, 3.1], [7.43, 6.124, 1.647], [1.037, 9.563, 1.138], [0.874, 6.006, 5.344], [3.974, 2.749, 4.114], [7.528, 4.637, 9.297], [0.497, 3.985, 9.939], [2.144, 0.418, 5.605], [10.595, 5.389, 3.075], [3.539, 4.669, 0.772], [8.477, 6.74, 10.372], [5.557, 8.154, 3.98], [6.372, 3.643, 0.349], [6.959, 8.677, 6.414], [11.08, 8.065, 3.779], [7.83, 5.455, 6.657], [2.094, 4.409, 3.337], [5.768, 5.947, 10.772], [4.185, 9.622, 6.784], [9.879, 4.157, 5.37], [10.8, 0.895, 9.279], [10.079, 5.758, 8.353], [4.557, 1.38, 6.405], [9.028, 9.872, 1.543], [7.369, 1.368, 7.377], [4.054, 2.479, 10.096], [8.086, 0.136, 9.702], [7.492, 6.228, 4.176], [1.416, 6.758, 1.62], [5.617, 0.584, 10.753], [4.035, 10.487, 1.237], [3.939, 7.504, 8.747], [3.257, 3.983, 6.521]], "Ta": [[4.807, 9.52, 2.715], [0.047, 0.626, 5.261], [9.475, 2.718, 2.004], [7.651, 5.093, 0.116], [3.082, 2.367, 5.617], [8.165, 6.063, 8.362], [3.862, 1.064, 0.34], [0.428, 4.368, 4.372], [2.053, 8.081, 9.136], [0.528, 7.916, 5.611], [9.118, 0.831, 8.224], [6.069, 6.679, 2.951], [4.749, 4.13, 10.602], [8.25, 10.783, 3.046], [8.976, 8.531, 0.185], [6.381, 1.599, 5.868], [8.118, 4.604, 4.885], [5.398, 8.233, 7.32]], "Ti": [[8.746, 9.081, 6.064], [3.626, 3.989, 2.555], [10.421, 2.636, 10.167], [3.64, 5.503, 7.522]]}}, "run_times": ["melt and quench on the learned potential PET-MAD-S 1.6 (with VASP's single points, to correct its pressure), 6 runs (96 to 103 atoms): 8,172 to 16,192 s each on 4 vCPUs (AMD EPYC).", "r²SCAN+rVV10 relaxation in VASP, 6 runs (96 to 103 atoms): 836 to 5,919 s each on 16 vCPUs (AMD EPYC, Intel Xeon).", "r²SCAN response to a field in VASP, 4 runs (96 to 103 atoms): 1,675 to 2,764 s each on 16 vCPUs (AMD EPYC, Intel Xeon).", "r²SCAN+rVV10 force constants in VASP, 4 runs (96 to 103 atoms): 1,247 to 1,884 s each on 16 vCPUs (AMD EPYC, Intel Xeon).", "r²SCAN+rVV10 elastic constants in VASP, 6 runs (96 to 103 atoms): 1,409 to 2,669 s each on 16 vCPUs (AMD EPYC, Intel Xeon).", "HSE06 levels in VASP, 4 runs (96 to 103 atoms): 251 to 373 s each on 16 vCPUs (AMD EPYC, Intel Xeon).", "r²SCAN optical spectrum in VASP, 4 runs (96 to 103 atoms): 886 to 1,128 s each on 16 vCPUs (AMD EPYC, Intel Xeon)."]}